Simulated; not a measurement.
{"property": "adsorption energy", "adsorbate": "ZrCl4", "adsorbate_name": "zirconium tetrachloride", "adsorbate_formula": "Cl4Zr", "surface": "bare TaC(100)", "series": ["Adsorption of the compounds MCl4 on bare TaC(100), changing the central atom M", "Adsorption of ZrCl4 on the bare (100) faces of cubic nitrides and carbides, changing the compound"], "definition": "The energy of the slab with one adsorbate, less those of the relaxed clean slab and the free adsorbate, so that a negative one means binding. It has no zero-point, thermal or spin–orbit term.", "method": "Plane-wave PAW DFT, with a dipole correction and Gaussian smearing of 0.2 eV, extrapolated to none. r²SCAN+rVV10 relaxed the slabs at a cutoff of 570 eV with a shifted 3×3 mesh, and their energies are single points with a shifted 4×4 mesh. rev-vdW-DF2 and vdW-DF2 each relaxed the lowest structure and its references again, with no search of its own (so a looser form may be lower in it) and with the slab scaled to its own lattice, at 510 eV (570 for vdW-DF2). The free adsorbate is in a box, at Γ with 0.01 eV of smearing. The DFT code's cutoffs are the middle of a smooth edge, and its single points have its search for lower electronic states. The slab's runs have no spin.", "slab": "The slab was cut from the bulk crystal, with 4 atomic layers. The lowest 2 are held at the bulk's places. Its cell has 52 Ta and 52 C, and one adsorbate on one side, which is 0.78 per nm².", "search": "The learned potential PET-MAD with D3 and another learned potential proposed poses from 208 starts and 48 further moves. DFT took a few steps in 5 trials, and went on to relax 2. The search was for the whole molecule, and didn't look for its reactions, whose products may lie much lower. Starts were put in contact, so a barrier may lie between the gas and a structure here.", "known_errors": "Against 5 measured energies of small molecules on RuO₂, IrO₂ and TiN, r²SCAN+rVV10 failed our check. It missed them by 0.47 eV on average (41% of their mean), mostly binding too strongly. The other methods' errors in the energies were 31% in rev-vdW-DF2, 17% in vdW-DF2 and 36% in RPBE. None of those adsorbates had Cl or Zr. Against the RPA on its own structures, on Cu, Ru, Mo and TiN, r²SCAN+rVV10 bound molecules more strongly by 0.42 eV on average (44%, in 38 cases), and atoms and radicals by 0.45 eV (12%, in 17). rev-vdW-DF2 did so by 21% and 13%. In 70 random cases, two searches that were at least as thorough as this one differed by over 0.05 eV in five (by up to 1.2 eV, or about 50%), and in a sixth only one of them found a minimum with the molecule whole. So a lower structure is missed in a few per cent or more. In 25 cases, 1.3 to 2 times the area moved the energy by 0.02 eV on average (1%), and 0.19 at most. On ten metallic faces two more held layers moved CO's and O's energies by 0.06 eV on average (2%), and by 0.13 at most.", "adsorption_energy_eV": {"r²SCAN+rVV10": -4.28, "rev-vdW-DF2": -3.84, "vdW-DF2": -2.92}, "agreement": "The 3 functionals agree on the sign. They span 1.36 eV, or 32% of r²SCAN+rVV10's value.", "log10_of_the_desorption_rate_per_s": {"about": "Only an estimate, which takes the binding energy for the barrier. Its prefactor of 1e16 per second is assumed, and could be off by two or three powers of ten. Each 0.1 eV of error in the energy is about another, and r²SCAN+rVV10 mostly binds too strongly, so the true rate is probably higher, and may lie outside the range. A reaction may come first.", "150 °C": {"r²SCAN+rVV10": -35, "range_over_the_functionals": [-35, -19]}, "300 °C": {"r²SCAN+rVV10": -22, "range_over_the_functionals": [-22, -10]}}, "in_r²SCAN+rVV10": {"geometry": {"about": "A bond here is a distance within 0.4 Å of the sum of two covalent radii, or 0.3 Å with H.", "binding": "Its Zr is bonded to 1 C of the surface; 4 of its Cl are each bonded to 1 Ta of the surface.", "bonds_to_the_surface": {"adsorbate Zr (which had bonds to 4 Cl) to surface C (which had bonds to 5 Ta)": {"ang": [2.11], "bond_index_ICOBI": [0.98]}, "adsorbate Cl (which had bonds to 1 Zr) to surface Ta (which had 5 C among its neighbours)": {"ang": [2.62, 2.62, 2.62, 2.62], "bond_index_ICOBI": [0.37, 0.37, 0.37, 0.37]}}, "height_of_its_lowest_Zr_over_the_outermost_C_and_Ta_ang": 2.31, "its_most_changed_bonds_free_and_adsorbed_ang": {"Zr–Cl": [[2.323, 2.5], [2.323, 2.5], [2.323, 2.499], [2.324, 2.5]]}, "largest_move_in_the_slab_but_for_H_ang": {"Ta": 0.3}, "shortest_distance_to_its_periodic_images_ang": 6.57}, "parts_of_the_energy_eV": {"straining_the_slab": 0.89, "straining_the_adsorbate": 2.62, "joining_the_two_in_those_shapes": -7.79}, "rVV10's_term_within_the_whole_eV": -0.75, "bader_charges_e": {"net_on_the_adsorbate's_atoms": -0.7, "at_its_closest_bonds_before_and_after": {"adsorbate Zr (which had bonds to 4 Cl)": [2.35, 2.06], "surface C (which had bonds to 5 Ta)": [-1.88, -2.06], "adsorbate Cl (which had bonds to 1 Zr)": [-0.59, -0.69], "surface Ta (which had 5 C among its neighbours)": [1.98, 2.01]}}, "dipole_of_the_free_adsorbate_debye": 0.01, "work_function_clean_and_covered_eV": [3.62, 3.98], "d_band_centre_of_the_clean_site_from_the_fermi_level_eV": {"Ta": 0.38}, "vibrations": {"about": "Harmonic and unscaled. The slab is fixed but for atoms bonded to the adsorbate (unless 6.5 or more times as heavy as their partner), so some modes are partly the slab's. The zero-point change is with all of it fixed. The adsorbed list has only modes with over 12% of their kinetic energy on the adsorbate, so it may lack the Zr–C stretching against the surface, in which mostly the slab's lighter atom moves. Modes against the surface are rough, and those under 100 cm⁻¹ aren't listed.", "free_per_cm": [425, 423, 422, 373, 105, 104, 104], "adsorbed_per_cm": [316, 316, 302, 271, 216, 186, 186, 181, 174, 153, 153, 148, 135, 130, 130, 130, 120, 120], "change_of_zero_point_energy_on_adsorption_eV": 0.04}, "structure": {"about": "In Å, from the slab's nearest atom, with z along the outward normal.", "cell_ang": [[11.354, 0.0, 0.0], [0.0, 11.354, 0.0], [0.0, 0.0, 28.0]], "adsorbate": ["Zr 0.00 0.00 2.11", "Cl 0.48 -2.43 2.44", "Cl -0.48 2.43 2.44", "Cl 2.43 0.48 2.44", "Cl -2.43 -0.48 2.44"], "nearest_atoms_of_the_slab": ["C 0.00 0.00 0.00", "Ta 2.26 0.44 -0.17", "Ta -2.26 -0.44 -0.17", "Ta -0.44 2.26 -0.17", "Ta 0.44 -2.26 -0.17", "C -0.88 4.39 -0.15", "C 4.39 0.88 -0.15", "C -4.39 -0.88 -0.15", "C 0.88 -4.39 -0.15", "C -2.64 1.76 -0.16", "C 1.77 2.64 -0.16", "C -1.76 -2.64 -0.16", "C 2.64 -1.77 -0.16"]}}, "as_the_other_functionals_relaxed_it": {"rev-vdW-DF2": {"lattice_longer_by_percent": 0.2, "bond_from_its_Zr_to_C_ang": 2.12}, "vdW-DF2": {"lattice_longer_by_percent": 2.3, "bond_from_its_Zr_to_C_ang": 2.13}}, "orbital_levels_from_the_vacuum_eV": {"about": "An empty level within 1.2 eV of the vacuum is left out.", "r²SCAN+rVV10": {"free_adsorbate": {"highest_filled": -8.67, "lowest_empty": -3.37}}}, "runs_below": "They are those on the slab with its adsorbate, and any that ran out of memory. The references' had like inputs, and are left out with their warnings. The first steps were stopped after six on purpose, which the DFT code can call a failure.", "run_times": ["run in the DFT code that needed more memory, 10 runs: 177 to 685 s each on 8 vCPUs (AMD EPYC, Intel Xeon).", "relaxations with a learned potential, and not DFT (109 atoms): 26 s on one shared H100.", "search for poses with the learned potential PET-MAD-S 1.6.0 and D3 (109 atoms): 733 s on 16 vCPUs (AMD EPYC).", "r²SCAN+rVV10 first steps from several poses in the DFT code, 2 runs (109 atoms): 1,012 to 2,016 s each on 16 vCPUs (Intel Xeon).", "r²SCAN+rVV10 relaxation (109 atoms): 650 s on 16 vCPUs (Intel Xeon).", "r²SCAN+rVV10 forces at displaced structures, for vibrations, in the DFT code (109 atoms): 8,778 s on 16 vCPUs (AMD EPYC).", "run in the DFT code that needed more memory, 2 runs: 784 to 1,118 s each on 16 vCPUs (AMD EPYC).", "r²SCAN+rVV10 single point (109 atoms): 1,945 s on 32 vCPUs (Intel Xeon).", "rev-vdW-DF2 relaxation (109 atoms): 237 s on 16 vCPUs (AMD EPYC).", "rev-vdW-DF2 single point (109 atoms): 696 s on 16 vCPUs (Intel Xeon).", "vdW-DF2 relaxation (109 atoms): 366 s on 16 vCPUs (AMD EPYC).", "vdW-DF2 single point (109 atoms): 333 s on 16 vCPUs (AMD EPYC)."]}